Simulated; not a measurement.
{"formula": "TlAgTeCl6", "space_group": "P312", "property": "relaxed structure and formation energy", "method": {"name": "r²SCAN+rVV10", "program": "our DFT code"}, "notes": ["A learned potential took the relaxation's first steps, and DFT finished it. No distortion of lower symmetry was looked for, except any that an order of spins or orbitals brings, so the crystal may be unstable against one.", "The values with spin–orbit coupling rest on a further run, with no atom moved. All the others leave it out. In our tests on six compounds, our DFT code and VASP differed by 0.01 eV per atom on average in the coupling's effect on the formation energy.", "The hull is built from a list of measured and predicted phases of these elements, in the same method. Most of those were relaxed by a learned potential and then loosely by DFT, which in a few left the potential's cell as it was.", "In our tests the cohesive energies of 22 transition metals missed by 0.4 eV per atom on average, and a compound carries its elements' errors in proportion.", "Without spin–orbit coupling, which lowers free atoms of Tl, Pb, Bi and Po, the cohesive energy is too high.", "The formation energy is relative to hcp Tl, fcc Ag, trigonal Te and Cl₂ molecules.", "Our list of phases has no other structure of this formula, so none was compared.", "r²SCAN+rVV10 puts Cu's and Ag's filled d levels too high, so such a compound's gap is typically 1 to 2 eV too narrow, and can close.", "With spin–orbit coupling a gap in r²SCAN+rVV10 is usually too narrow, so it needn't be nearer the real one than the gap without."], "values": {"formation_energy_eV_per_atom": -0.84, "energy_above_hull_meV_per_atom": 49, "cohesive_energy_eV_per_atom": 2.61, "band_gap_eV": 2.39, "gap_is_direct": false, "least_direct_gap_eV": 2.51, "density_g_per_cm3": 3.97, "volume_Å3_per_atom": 30.29, "magnetic_order": "none", "formation_energy_with_spin_orbit_eV_per_atom": -0.812, "band_gap_with_spin_orbit_eV": 2.0, "least_direct_gap_with_spin_orbit_eV": 2.14, "dimensions_of_bonding": 3, "is_polar": false, "nearest_neighbours_Å": {"Te–Cl": 2.56, "Ag–Cl": 2.73, "Tl–Cl": 3.13}, "neighbours": {"Tl": "6 Cl at 3.13 Å [TlCl₆ octahedron]", "Ag": "6 Cl at 2.73 Å [AgCl₆ octahedron, angles 79 to 96°]", "Te": "6 Cl at 2.56 Å [TeCl₆ octahedron, angles 85 to 95°]", "Cl": "1 Te at 2.56 Å, 1 Ag at 2.73 Å (Te–Cl–Ag 98°) and 1 Tl at 3.13 Å"}, "lowest_mixture_of_other_formulas": [{"formula": "Tl2TeCl6", "space_group": "P2_1/c", "share_of_atoms": 0.5, "formation_energy_eV_per_atom": -1.033, "structure_is_by_analogy": true}, {"formula": "TeCl4", "space_group": "C2/c", "share_of_atoms": 0.278, "formation_energy_eV_per_atom": -0.803, "structure_is_from": "the Materials Project"}, {"formula": "AgCl", "space_group": "Fm-3m", "share_of_atoms": 0.222, "formation_energy_eV_per_atom": -0.673, "structure_is_from": "the Materials Project"}], "energy_above_that_mixture_meV_per_atom": 49}, "structure": {"cell": {"a": 6.925, "c": 6.565}, "sites": [["Tl", "1a", 0, 0, 0], ["Ag", "1d", "1/3", "2/3", 0.5], ["Te", "1f", "2/3", "1/3", 0.5], ["Cl", "6l", 0.3793, 0.0191, 0.7257]], "relaxed_in": "r²SCAN+rVV10", "before_relaxation": {"source": "a calculated one from the Alexandria database", "space_group": "P312", "cell": {"a": 7.051, "c": 6.877}, "sites": [["Tl", "1a", 0, 0, 0], ["Ag", "1d", "1/3", "2/3", 0.5], ["Te", "1f", "2/3", "1/3", 0.5], ["Cl", "6l", 0.3788, 0.0226, 0.7147]]}}, "notes_on_the_results": {"notes": ["Through its 6 Cl, Tl shares corners with 6 Ag and 6 Te. Through its 6 Cl, Ag shares edges with 3 Te, and corners with 6 Tl. Through its 6 Cl, Te shares edges with 3 Ag, and corners with 6 Tl.", "The Tl₂TeCl₆ in the mixture lies 2 meV per atom below a measured form, which is in space group Fm-3m (COD 1010192).", "No moments survive from a start with parallel spins.", "The band gap is indirect, from a point near k = (0.67, −0.33, 0.14) to a point near k = (0.14, 0.14, 0.34). The least direct gap lies at a point near k = (0.33, 0.33, 0.05). Here k is in the reciprocal axes of the conventional cell."], "on_the_method": {"known_error": "On compounds with a large volume per atom in our tests, it missed measured formation enthalpies by 0.06 eV per atom and volumes by 1.7% on average. Its competing phases and elements may have used any of our builds. Put on one zero, their energies agreed within 0.13 meV per atom in nine of ten, but about one magnetic run in fifty ended in another state."}}, "run_times": {"relaxation_and_ground_state": ["The learned potential PET-MAD, first guess at the structure, which DFT may not use (9 atoms): 9 s on 4 vCPUs (AMD EPYC).", "Our DFT code, r²SCAN+rVV10 single point, 2 runs (9 atoms): 9 s (3×3×3 k-mesh) and 30 s (4×4×4 k-mesh, spin-polarised) on 4 vCPUs (Intel Xeon).", "Our DFT code, r²SCAN+rVV10 relaxation (9 atoms, 4×4×4 k-mesh, 7 steps): 43 s on 4 vCPUs (Intel Xeon).", "Our DFT code, r²SCAN+rVV10 relaxation (9 atoms, 150 k-points, 2 steps): 10 s on 16 vCPUs (Intel Xeon).", "Our DFT code, r²SCAN+rVV10 single point with band energies, 3 runs (9 atoms, 4×4×4 k-mesh): from 23 s (bands at 40 k-points) to 36 s (bands at 50 k-points) on 4 vCPUs (Intel Xeon), summing to 85 s.", "Our DFT code, r²SCAN+rVV10+SOC single point with band energies, 2 runs (9 atoms, 3×3×3 k-mesh): 9 s (bands at 12 k-points) and 9 s (with a search for the band edges over many further k-points) on 16 vCPUs (Intel Xeon).", "Together these used 19 vCPU-minutes."]}}